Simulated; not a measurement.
{"kind": "a ferroelectric domain wall in a random alloy", "material": "Al₀.₃₃₃Ga₀.₆₆₇N", "phase": "wurtzite (P6₃mc), whose non-polar parent has flat hexagonal layers. That phase is assumed, and needn't be the stable one, nor switch in practice", "condition": "on its own relaxed lattice", "wall": "180° wall on (10-10), the zigzag inversion boundary IDB*", "method": "Plane-wave PAW DFT at 0 K, with no applied field and no zero-point energy, in the DFT code, whose builds are named with the runs below. The main method is r²SCAN+rVV10, on whose forces the structures were relaxed. The periodic cell has 216 sites and two walls, and is 25 Å long. It holds one random arrangement (number 2), with the guests spread evenly over the planes, and its lattice is the single domain's, relaxed in the host's shape. The wall's energy is the mean of four walls, from two cells in which the domains have changed places, so that the alloy's local preference for either domain cancels. One wall was then put at four places, 2.7 Å apart, which climbing elastic bands join, with the wall held flat, so that all the rows of atoms in one plane reverse together. A wall that moves row by row meets lower barriers. The learned potential PET-MAD proposed starts and steps. It relaxed 6 shaken copies of each single domain, 11 of each place of the wall and several starting paths for each band, and DFT tried the lowest. A copy of a single domain in which a row had reversed wasn't counted, though in a rich alloy one can be lower. The values in r²SCAN, PBEsol, LDA and HSE06 are single points on the main method's structures, stretched as each one's lattice of the pure host is, which tend to agree better than separate relaxations would. In a rich alloy the pure host's stretch leaves the other methods under stress. The DFT code's energies are on a shifted 2×2×1 k-mesh, at a cutoff of 540 eV (510 in HSE06). Its search for lower electronic states was on for each of those points, which were closed shells, without spin.", "numerical_checks": "One arrangement in a small cell is only a sample. Along one series of AlScN the wall's energy strayed from a smooth trend by up to about 20%. Barriers hold only for the cell that is named, since in AlN eight lone defects' effects on one changed by 100% of their mean size, on average, in a cell of twice the area.", "series": ["The 180° wall on (10-10), the zigzag inversion boundary IDB*, in AlN alloyed with Ga, in arrangement 2, changing the share of its Al that is replaced", "The 180° wall on (10-10), the zigzag inversion boundary IDB*, in AlN with about 67% of its Al replaced, in arrangement 2, changing the guests"], "lab_check": "No measured barrier or binding energy was found, nor any directly measured wall energy, so those are unchecked. The main method met five of six marks on walls' structure and gap, which were set beforehand. At GaN's (10-10) wall one domain's Ga layers lie 7.5 pm along c from the other's N layers, against a measured 8 ± 1 (7% less), and the wall expands by 4.7 pm, against 0 ± 4, which is the miss (1.7% of the planes' spacing; Labat et al., doi:10.1021/acsnano.5b03857). That plane is lower than (11-20), as is seen. The gap there is unchanged within 0.4%, where luminescence suggests a fall of 0.55% (arXiv:1607.04036). That met its mark only barely, so small changes of a gap shouldn't be trusted. In GaN with 31% Sc, the steps between facing columns are 2% larger for the metals, and 15% smaller for N, than those imaged in a film that its authors modelled at that share (arXiv:2312.08645).", "wall_energy_mJ_per_m2": {"r²SCAN+rVV10": 320, "r²SCAN": 304, "PBEsol": 303, "LDA": 324, "HSE06": 300}, "mean_barrier_of_the_three_steps_in_both_directions_mJ_per_m2": {"r²SCAN+rVV10": 600, "r²SCAN": 598, "PBEsol": 558, "LDA": 586, "HSE06": 599}, "agreement": "The methods agree on the sign of the wall's energy, and span 7% of the largest value. The methods agree on the sign of the mean barrier to one step of the wall, and span 7% of the largest value.", "frame": "The wall lies in the xy plane, with the domain A above it and B below, and a step moves it upwards, so that B grows. From the non-polar parent, A's cations are shifted against its anions towards +x, and B's towards −x, and at a 90° wall both towards +z as well. A row is a line of atoms along x.", "steps": [{"band": 1, "cations_in_the_rows_that_reverse": {"Ga": 8, "Al": 4}, "barrier_upwards_and_downwards_eV": {"r²SCAN+rVV10": [3.543, 3.579], "r²SCAN": [3.54, 3.574], "PBEsol": [3.307, 3.338], "LDA": [3.43, 3.451], "HSE06": [3.538, 3.566]}}, {"band": 2, "cations_in_the_rows_that_reverse": {"Al": 4, "Ga": 8}, "barrier_upwards_and_downwards_eV": {"r²SCAN+rVV10": [3.491, 3.494], "r²SCAN": [3.482, 3.485], "PBEsol": [3.27, 3.271], "LDA": [3.389, 3.386], "HSE06": [3.476, 3.475]}}, {"band": 3, "cations_in_the_rows_that_reverse": {"Ga": 8, "Al": 4}, "barrier_upwards_and_downwards_eV": {"r²SCAN+rVV10": [3.847, 3.782], "r²SCAN": [3.848, 3.785], "PBEsol": [3.584, 3.521], "LDA": [3.691, 3.646], "HSE06": [3.829, 3.778]}}], "in_r²SCAN+rVV10": {"lattice_Å": {"a": 3.151, "c": 5.115}, "shift_between_the_domains_as_a_share_of_the_pure_host's": 1.062, "wall's_area_in_the_cell_Å2": 96.7, "pure_host's_wall_energy_mJ_per_m2": 257, "bonds_and_charges": {"about": "An ion's neighbours are the counter-ions within 1.27 times the mean of its three shortest bonds.", "in_a_single_domain": {"Ga": {"ions_by_number_of_neighbours": {"4": 72}, "shortest_mean_longest_bond_Å": [1.928, 1.943, 1.964], "least_and_most_Bader_charge": [1.66, 1.67]}, "N": {"least_and_most_Bader_charge": [-2.49, -1.67]}, "Al": {"ions_by_number_of_neighbours": {"4": 36}, "shortest_mean_longest_bond_Å": [1.881, 1.892, 1.914], "least_and_most_Bader_charge": [2.5, 2.5]}}, "within_2.9_Å_of_the_walls": {"Ga": {"ions_by_number_of_neighbours": {"4": 32}, "shortest_mean_longest_bond_Å": [1.911, 1.938, 1.997], "least_and_most_Bader_charge": [1.65, 1.69]}, "N": {"least_and_most_Bader_charge": [-2.3, -1.67]}, "Al": {"ions_by_number_of_neighbours": {"4": 16}, "shortest_mean_longest_bond_Å": [1.86, 1.884, 1.92], "least_and_most_Bader_charge": [2.5, 2.5]}}}}, "gap_on_the_k-mesh,_which_misses_Γ,_in_a_single_domain_and_with_the_walls_eV": {"r²SCAN+rVV10": [3.9, 3.9], "HSE06": [4.76, 4.77]}, "structure_in_r²SCAN+rVV10": {"about": "The atoms within 2.9 Å of the plane where the domains were joined, in Å.", "cell": [[10.229, 0.0, 0.0], [0.0, 9.452, 0.0], [-0.023, 1.577, 24.641]], "atoms": ["Ga -0.355 6.303 -1.829", "N 2.807 6.268 -1.815", "Al -0.362 0.010 -1.827", "N 2.826 0.001 -1.832", "Al -0.341 3.135 -1.823", "N 2.858 3.182 -1.811", "Ga 4.754 6.292 -1.832", "N 7.936 6.297 -1.897", "Ga 4.768 0.009 -1.832", "N 7.981 0.005 -1.896", "Al 4.746 3.149 -1.825", "N 8.011 3.151 -1.847", "Ga 2.197 7.870 -0.950", "N 0.204 7.916 -0.931", "Ga 2.209 1.590 -0.942", "N 0.213 1.570 -0.944", "Al 2.214 4.716 -0.948", "N 0.301 4.689 -0.999", "Ga 7.353 7.883 -0.979", "N 5.375 7.874 -0.953", "Ga 7.350 1.573 -0.971", "N 5.366 1.616 -0.968", "Ga 7.332 4.722 -0.982", "N 5.356 4.686 -0.971", "Al 0.316 7.892 0.954", "N 2.222 7.872 0.985", "Al 0.326 1.564 0.950", "N 2.236 1.611 1.007", "Ga 0.338 4.719 0.950", "N 2.325 4.691 0.934", "Ga 5.455 7.878 0.973", "N 7.435 7.911 0.965", "Ga 5.437 1.581 0.969", "N 7.416 1.537 0.977", "Ga 5.424 4.715 0.963", "N 7.403 4.729 0.957", "Ga 2.879 9.453 1.845", "N -0.300 9.456 1.797", "Al 2.885 3.156 1.843", "N -0.268 3.116 1.823", "Ga 2.888 6.292 1.849", "N -0.259 6.328 1.821", "Al 8.038 9.449 1.831", "N 4.809 9.452 1.844", "Ga 8.025 3.145 1.837", "N 4.772 3.147 1.860", "Ga 8.026 6.308 1.848", "N 4.828 6.301 1.858"]}, "run_times": ["r²SCAN+rVV10 relaxation of the unit cell, with starts or steps proposed by the learned potential PET-MAD, and its Berry phases (4 atoms): 26 s on 8 vCPUs (AMD EPYC).", "r²SCAN+rVV10 relaxations and elastic bands of a clean wall in the DFT code, with starts or steps proposed by the learned potential PET-MAD (36 atoms): 259 s on 8 vCPUs (AMD EPYC).", "r²SCAN+rVV10 single points, with a search for lower electronic states (36 atoms): 39 s on 8 vCPUs (AMD EPYC).", "r²SCAN+rVV10 relaxations of the alloy's two single domains, in the DFT code, with starts or steps proposed by the learned potential PET-MAD (216 atoms): 245 s on 16 vCPUs (AMD EPYC).", "r²SCAN+rVV10 relaxations of the alloy with the wall at one place, in the DFT code, with starts or steps proposed by the learned potential PET-MAD, 5 runs (216 atoms): 193 to 376 s each on 16 vCPUs (AMD EPYC).", "r²SCAN+rVV10 elastic bands of one step of the wall, in the DFT code, with starts or steps proposed by the learned potential PET-MAD, 3 runs (216 atoms): 917 to 1,246 s each on 16 vCPUs (AMD EPYC).", "r²SCAN+rVV10 single points, with a search for lower electronic states (216 atoms): 450 s on 16 vCPUs (AMD EPYC).", "r²SCAN relaxation of the unit cell, with starts or steps proposed by the learned potential PET-MAD, and its Berry phases (4 atoms): 22 s on 8 vCPUs (AMD EPYC).", "r²SCAN single points, with a search for lower electronic states (216 atoms): 389 s on 16 vCPUs (AMD EPYC).", "PBEsol relaxation of the unit cell, with starts or steps proposed by the learned potential PET-MAD, and its Berry phases (4 atoms): 20 s on 8 vCPUs (AMD EPYC).", "PBEsol single points, with a search for lower electronic states (216 atoms): 334 s on 16 vCPUs (AMD EPYC).", "LDA relaxation of the unit cell, with starts or steps proposed by the learned potential PET-MAD, and its Berry phases (4 atoms): 17 s on 8 vCPUs (AMD EPYC).", "LDA single points, with a search for lower electronic states (216 atoms): 415 s on 16 vCPUs (AMD EPYC).", "HSE06 relaxation of the unit cell, with starts or steps proposed by the learned potential PET-MAD (4 atoms): 19 s on 8 vCPUs (AMD EPYC).", "HSE06 single points, with a search for lower electronic states (216 atoms): 180 s on one H200."]}